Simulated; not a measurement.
{"film": "CuAl2", "face": "θ-CuAl₂(101)", "precursor": "[CuCl]3", "co_reactants": ["Al(C2H5)3"], "about": "A calculated cycle of thermal atomic layer deposition (ALD), in growth on one face of the film itself, so it says nothing of nucleation on another material. Its values are calculated, and use a measurement only where they say so. The precursor and the process may never have been tried, and volatility wasn't calculated. * marks an adsorbed species, (g) a gas and (s) a solid. Formulas show which atoms are joined, and no multiple bonds.", "caveat": "In rev-vdW-DF2's tests of this slab with Cl, CO and an adatom, a finer k-mesh than the energies' moved an energy of adsorption by up to 0.03 eV (2.5%), a wider cell (where the site was the same) by 0.01 eV (1.1%), and more held layers by 0.11 eV (10.4%), where the percentages are of those energies' mean size. By rev-vdW-DF2's static energies this ending would take up more Al even at the film's Al-poor limit, so a lone fragment here binds to a face that would probably be partly covered. The film is taken to be this form of the crystal, though it may grow in another, or be amorphous.", "series": ["Thermal ALD on θ-CuAl₂(101) with Al(C2H5)3, in which the metal's precursor changes", "Thermal ALD on θ-CuAl₂(101) from [CuCl]3, in which the co-reactant changes", "Thermal ALD from [CuCl]3 and Al(C2H5)3, in which the film or its face changes"], "conditions": "[CuCl]3 at 10 Pa for 2 s, then Al(C2H5)3 at 100 Pa for 10 s, each followed by 5 s in vacuum. Single CuCl units are in equilibrium with larger molecules, which are taken to land as such units with no barrier. Single Al(C2H5)3 units are in equilibrium with larger molecules, which are taken to land as such units with no barrier.", "method": {"slab": "The slab was cut from the crystal at rev-vdW-DF2's lattice (a = 6.044, c = 4.870 Å), and is 6.3 Å thick, with its lowest 42% of atoms held and Al and Cu outermost. In rev-vdW-DF2 its surface energy is 20% above that of the lowest face that was tried, (001), at chemical potentials midway between those of the film's equilibria with its two neighbouring solids.", "dft": "Plane-wave PAW DFT in our DFT code. Each adsorbed fragment and each step was calculated alone on a slab about 11 to 14 Å wide. Learned potentials proposed poses and paths, and rev-vdW-DF2 gave the structures and the adsorbates' harmonic vibrations. r²SCAN+rVV10, optB88-vdW and RPBE are single points on those. optB88-vdW is close kin to rev-vdW-DF2, so their agreement shows little. RPBE has no dispersion, and can leave a molecule unbound on those structures, which acts as a false barrier to its landing, so its kinetics means little for bulky precursors.", "network": "The steps were listed by rule: the loss of each ligand, the scissions of small fragments, chosen transfers of H and of ligands, and the ways to volatile products. A step outside that list may be faster. A metal complex or silane that any of our cycles doses is taken only in the pose in which it lands, even where a step makes it on the face. Some have a form that is lower by 0.2 to about 2 eV, so such a step can be far too slow. No step here joins C* to C2*, which can matter. The co-reactant by itself runs on all this cycle's steps, which depend on the precursor's ligands, so its own deposit, and whether growth counts as self-limited, can differ greatly between cycles on one face.", "rates": "Harmonic transition-state theory, on the adsorbates' own modes less a saddle's lowest, with those under 50 cm⁻¹ raised to that, and ideal gases with their full entropy. There's no tunnelling, and equivalent paths count once. Diffusion and a molecule's landing in its adsorbed state are assumed to have no barrier. An atom joins or leaves a solid, with no barrier, as a bare adatom. On a flat face a lone one usually lies well above the solid, so the last ligand may leave more easily at a real step or island. A metal atom can also do so with one of the face's O, as at a kink, and in a further run with one halogen. Either can give etching, which may or may not be real. Where DFT's layers of a compound film's own elements, or of Al or Zn, gather into islands, atoms also pass straight between those and the solids, which can speed etching as well as growth, though a step's values are a lone adatom's. Other atoms first have to leave theirs.", "simulation": "Our own mean-field rate equations, with 15 sites a nm² and nothing fitted to measurements, ran from the clean face for up to 100 cycles. Residues can go on building up for thousands, so even a growth that isn't marked as still changing may later fall, or stop. By-products never return, one with a metal, Si or B but no C or H leaves no faster than its vapour pressure in that functional allows (where it isn't also a reactant, and the calculated solids and 100 Pa of O2 can make it up; RPBE's is often many powers of ten above the others', and can give false etching), and the face keeps its structure. In a cycle, residues stay on top and block the face, and a solid that their chemical potentials favour is only noted. The precursor was also run by itself, on the steps that all its cycles on this face share, and once more with its metal's carbides, nitrides, oxides and phosphides free to grow and one atomic layer of the film within reach. Any carbon of its own can also become graphite, with no barrier, in a third such run, and in no other. In those three its own O, and its N except on a nitride, are crowded as its other fragments are. No other solid has a surface of its own, so the model can miss the growth of an oxide that ends a real window. The cycles ended sooner only where they repeated exactly, or were very slow to integrate. Any others are marked as still changing if their deposit varied by over 5% plus 0.005 atoms a nm² in the last 30, unless they swing. A swing's mean can depend on the time steps. The metal and each calculated compound of the film's two elements can grow, with no barrier to nucleation or to mixing, though a bare metal atom reaches a compound only through its pure solid, and one atomic layer of the earlier film can react in each cycle, or in the whole of a reactant's run by itself. Many windows rest on that depth. Bare foreign adatoms that are under 1e-20 a site name no solid, unless the face also holds islands of them, or bare carbon chains.", "crowding": "A fragment's binding weakens as in DFT's layers of it, or of one with the same two or more atoms other than H, and steeply beyond the densest, which a small cell can make too sharp for a large ligand. Any other, and NH3, is raised by the layer's spreading pressure times its van der Waals footprint, and if it's volatile by at most its binding. Any attraction in DFT's layers is left out, unless single atoms gather into islands. A gas with a calculated vapour pressure counts as volatile above 1e-4 Pa, a sharp switch that can itself start or stop the growth. Only this cycle's own layers lend their curves, so another cycle on this face may crowd the same fragment differently. A molecule that may lie on top of the layer takes almost no room, so one that evaporates slowly can pile up past a layer. A metal complex's saddle is raised as its reactants are, and any other by the mean of its two sides. There are no hydrogen bonds between unlike species, so NH3 and H2O are hindered too much. In 5678 of our rev-vdW-DF2 calculations of a fragment or a saddle in a layer of another, made after this rule was chosen, the mean rise was 0.52 eV, and 0.80 eV by this rule, whose mean error was 0.50 eV (77% of the rises' mean size). 40% of those layers were of O, CO, Cl or F, and 75% on pure metals. A full layer can jam, since a step's products need their whole size in it, which can give a false lack of growth. Growth can be very sensitive to those sizes: making one residue 7% smaller cut one cycle's a hundredfold, and giving fragments that differ only in H their own sizes, in place of one, moved some onsets by over 200 K, in several functionals alike. The model also assumes that H crowds only H, that bare metal atoms crowd only each other, that a co-reactant's own O, N, halogen, Si, B, Al or Zn species crowd only each other (but for O beside a halide or oxide precursor), and that all the rest crowd each other. In DFT's layers those groups do crowd each other. The assumption stands in for a real layer's defects and for reactions on top of it, so the groups' amounts can add up to more than a real face holds. One further run has a single group."}, "checks_against_measurements": ["This model missed our pass mark against published processes (70% of each outcome right, and temperatures within 50 K, better than guessing their median and 75% in order). So did an earlier version, whose cases guided its changes. It ran at its own doses, on flat faces, and is fitted to no case, but wasn't built blind to any. Growth counted, self-limited or not, at any temperature that the paper tried, unless one foreign solid stayed favoured. The figures are rev-vdW-DF2's. Its new cases are too few for a pass. Of 6 processes that grew the metal, it grew it in 3, but all of those are just old cases with one more dose. In 6 that grew an oxide or a nitride, it grew no metal, but nothing else either. For 7 precursors, its temperatures of decomposition were a mean 219 K from the published ones (42% of the absolute temperature; +162 K with its sign), or 120 K (23%; +40 K) if their carbon can become graphite, against 85 K for guessing their median. Many of the published ones are only upper bounds, and one is disputed. On the old cases, which are no test of the changes, it grew the metal in 19 of the 24 that did (RPBE in 4, and rev-vdW-DF2 in 2 if every adsorbate crowds every other), and wrongly in 3 of the 11 that didn't. It was off by 78 K (16%; +58 K) in 18 lowest reported temperatures of growth, against 47 K for guessing, and by 267 K (50%; +255 K) in 8 of decomposition, or 126 K (24%; +37 K) with graphite, against 86 K. Temperatures outside 50 to 650 °C count as those ends, and without graphite 9 of the 15 precursors didn't decompose below 650 °C. Most of the processes that grew the metal burn the ligands of Ru, Rh or Ir, and none confirms the model's growth from a chloride, or of a silicide or an aluminide.", "The model also missed our pass mark on published processes for Co, Cu, Ni, Pt, W and four nitrides, with no silicide or aluminide among them. They were listed beforehand, but the model was then changed after runs on closely related cycles, and a few weren't calculated. In rev-vdW-DF2 it grew the metal in 13 of 15 that did (7 if every adsorbate crowds every other, and 4 in RPBE), though two of those were only a Cu precursor's own decomposition. The count stayed at 13 until more of nitrogen's steps were added, which made it 14, but that came after these results had been seen, so the gain is no test. It grew the metal in just 2 of 12 more that had been set aside as poorer tests. It grew a conducting nitride in 2 of 10 that did, and only from 450 °C. Of 28 that gave an oxide, another nitride or nothing, it wrongly grew the conductor in 11 (4 with that crowding), and nothing in 14. With O₂ or O₃ as the only co-reactant, all 12 processes of Co, Cu, Ni and W really gave oxides, but it gave the metal in 7. It was off by a mean 122 K (23% of the absolute temperature; +89 K with its sign) in 11 lowest reported temperatures of growth, most of all on the nitrides, against 79 K for guessing their median. In 11 temperatures of decomposition, many only bounds and none on Cu or Ni, it was off by 264 K (51%; +264 K), or 135 K (26%; +84 K) with graphite, against 66 K. Those figures count as 650 °C the 2 that didn't grow below that, and the 7 that didn't decompose (1 with graphite).", "Against the tabulated enthalpies of 26 whole reactions of 12 precursors (halides, carbonyls and RuO₄), for each molecule of precursor, the mean absolute error was 1.57 eV (47% of the mean size) in rev-vdW-DF2, 1.59 (47%) in r²SCAN+rVV10, 1.94 (57%) in optB88-vdW and 1.76 (52%) in RPBE. Every one was too far uphill in every method, so the methods' spread doesn't show this error. VASP repeated three of them in all but RPBE, and was a further 0.05 to 0.36 eV uphill (2% to 13% of the error). In rev-vdW-DF2, 93 differences between them of over 0.3 eV (5.1 on average) were 15% off, and 95% had the right sign. So rev-vdW-DF2 missed our pass mark (0.5 eV and 15%). For 3 that burn two precursors' ligands, the mean absolute error was 5.53 eV (8.9% of the mean size) in rev-vdW-DF2, 4.46 (7.1%) in r²SCAN+rVV10, 5.67 (9.1%) in optB88-vdW and 4.88 (7.8%) in RPBE. So rev-vdW-DF2 missed our pass mark (the same).", "Against 15 barriers of small molecules on Ru, Rh, Ir and NiAl, derived from measurements (three are those of functionals that match molecular beams, one of them RPBE), the mean absolute error was 0.41 eV (46% of the mean size) in rev-vdW-DF2, 0.50 (55%) in r²SCAN+rVV10, 0.35 (39%) in optB88-vdW and 0.16 (18%) in RPBE. On average rev-vdW-DF2 put the 7 from the gas 0.56 eV (77%) too low, the 5 splittings on the surface 0.29 eV (31%) too low and the 3 recombinations 0.28 eV (22%) too high. In rev-vdW-DF2, 29 differences between them of over 0.2 eV (0.87 on average) were 58% off, and 86% had the right sign. So rev-vdW-DF2 missed our pass mark (0.2 eV and 25%, with differences under 50% off and 85% right in sign). RPBE met it. Trends between faces are barely tested. No measured case had a halogen, a precursor or a large ligand, or was on Mo or a silicide.", "Against 9 binding energies of H, O and small molecules on Ru, Rh and Ir, derived from measurements, the mean absolute error was 0.33 eV (29% of the mean size) in rev-vdW-DF2, 0.49 (43%) in r²SCAN+rVV10, 0.33 (29%) in optB88-vdW and 0.29 (25%) in RPBE. In rev-vdW-DF2, all of them were too strong. RPBE's error is mostly that of NH₃ and two alkanes, which it binds too weakly or not at all. In rev-vdW-DF2, 7 differences between them of over 0.2 eV (0.61 on average) were 25% off, and 100% had the right sign. So rev-vdW-DF2 missed our pass mark (0.2 eV and 25%, with differences under 50% off and 85% right in sign). Trends between faces are barely tested. No measured case had a halogen, a precursor or a large ligand, or was on Mo or a compound."], "this_network": {"fragments": 36, "steps": {"with a saddle": 50, "with no saddle on their lowest proposed path": 1, "with an estimated top": 4, "dropped, since a fragment of theirs falls apart by itself": 1}, "layers": 11}, "how_steps_are_given": "Each functional's list is the reaction energy and the barrier (electronic, in eV), and log10 of the rate constant per second at 200, 300 and 400 °C. All are for the bare face, and count from reactants that lie apart, so crowding changes them. A rate is the constant times each reactant's coverage, and a landing's is for one site at its dose's pressure. The bonds and the prefactor are rev-vdW-DF2's, and the prefactor goes with the electronic barrier at 300 °C. The lists of fastest steps rank only scissions, chosen transfers and desorption, and not additions or most other reverse steps, which may be faster.", "cycle": {"simulation": "rev-vdW-DF2's at 125 °C", "outcome": "self-limited growth, off the film's composition", "its last cycle's balance for each Cu atom, to two figures, without traces but with side reactions, which an endless supply of gas can make huge": "0.98 Al(C2H5)3(g) + 0.27 [CuCl]3(g) + 0.046 [CuCl]4(g) → Cu(s) + 0.98 Al(C2H5)2Cl(g) + 0.59 C2H4(g) + 0.39 C2H6(g) + 0.097 H2(g)", "route": "One closed route along that cycle's net flows, for one unit of Cu. Others run beside it, so its net reaction needn't be the balance.", "net": {"reaction": "Al(C2H5)3(g) + 1/3 [CuCl]3(g) → Cu(s) + Al(C2H5)2Cl(g) + 1/2 C2H4(g) + 1/2 C2H6(g)", "electronic energy, and free energy at 200, 300 and 400 °C with each gas at 1 bar, in eV": {"rev-vdW-DF2": [-1.38, -1.74, -1.81, -1.89], "r²SCAN+rVV10": [-1.5, -1.86, -1.94, -2.01], "optB88-vdW": [-1.36, -1.72, -1.79, -1.87], "RPBE": [-1.2, -1.57, -1.64, -1.71]}, "agreement": "The functionals agree on the sign at 300 °C, where they differ by up to 0.30 eV, or 17% of its mean size.", "by_other_methods": {"about": "Enthalpy at 298 K, partly from measurement. The gases and the solid's free atoms are in each method, in Gaussians, with rev-vdW-DF2's vibrations. The atoms condense by their elements' measured enthalpies of sublimation (CRC Handbook, 2000), and a compound forms from its elements in rev-vdW-DF2. It has no spin–orbit coupling, whose lowering of a heavy atom would put deposition further downhill. No rate or simulation uses it. Against the tabulated enthalpies of 12 reductions of gaseous halides and oxides by H₂, the mean absolute error was 0.46 eV (20% of the mean size) in ωB97M-V, 0.55 (23%) in ωB97M(2) and 0.35 (15%) in CCSD(T). So ωB97M-V missed our pass mark (0.5 eV and 15%). On the 26 reactions by which the slabs' methods were checked, the mean absolute error was 0.72 eV (21% of the mean size) in ωB97M-V, 0.85 (25%) in ωB97M(2) and 0.32 (9.4%) in CCSD(T). On the 3 that burn ligands, the mean absolute error was 1.68 eV (2.7% of the mean size) in ωB97M-V, 1.68 (2.7%) in ωB97M(2) and 0.32 (2.1%) in CCSD(T) (on the 1 that gave a value). No scored case had Rh or Ir.", "enthalpy_at_25_°C_eV": {"CCSD(T)": -1.08, "ωB97M-V": -1.2, "ωB97M(2)": -1.04}}}, "doses": [{"dose": "[CuCl]3", "sum": "1/3 [CuCl]3(g) → Cu(s) + Cl*", "steps": [{"step": "[CuCl]3(g) → 3 CuCl*", "times": "1/3", "rev-vdW-DF2": [-4.88, 0.0, 2.9, 3.3, 3.4], "r²SCAN+rVV10": [-5.66, 0.0, 2.6, 3.0, 3.3], "optB88-vdW": [-4.79, 0.0, 2.8, 3.2, 3.4], "RPBE": [-3.52, 0.0, 3.4, 3.5, 3.5]}, {"step": "CuCl* → Cu* + Cl*, with no saddle by assumption", "note": "Many starts of CuCl* fell apart as they relaxed on the learned potential PET-MAD, so the simulation lets it split and rejoin with no saddle, beside any path that has one. DFT didn't test that.", "reaction_energy_eV": {"rev-vdW-DF2": -0.16, "r²SCAN+rVV10": -0.19, "optB88-vdW": -0.17, "RPBE": -0.19}}, {"step": "Cu* → Cu(s)", "reaction_energy_eV": {"rev-vdW-DF2": 0.0, "r²SCAN+rVV10": 0.02, "optB88-vdW": -0.02, "RPBE": 0.13}}]}, {"dose": "Al(C2H5)3", "sum": "Al(C2H5)3(g) + Cl* → Al(C2H5)2Cl(g) + 1/2 C2H4(g) + 1/2 C2H6(g)", "steps": [{"step": "Al(C2H5)3(g) → Al(C2H5)3*", "rev-vdW-DF2": [-1.17, 0.0, 4.9, 4.8, 4.8], "r²SCAN+rVV10": [-1.39, 0.0, 4.9, 4.8, 4.8], "optB88-vdW": [-1.23, 0.0, 4.9, 4.8, 4.8], "RPBE": [0.08, 0.08, -1.6, -1.2, -0.9]}, {"step": "Al(C2H5)3* + Cl* → Al(C2H5)3Cl*", "note": "Its top isn't a converged saddle, but is held where a learned potential's was.", "rev-vdW-DF2": [0.34, 0.61, 6.2, 7.4, 8.2], "r²SCAN+rVV10": [0.55, 0.84, 3.8, 5.3, 6.4], "optB88-vdW": [0.26, 0.52, 7.2, 8.2, 8.8], "RPBE": [0.14, 0.4, 8.4, 9.2, 9.7], "log10_prefactor": 12.8}, {"step": "Al(C2H5)3Cl* → Al(C2H5)2Cl* + C2H5*", "note": "Its top isn't a converged saddle, but is held where a learned potential's was.", "rev-vdW-DF2": [-0.8, 0.17, 10.7, 11.0, 11.3], "r²SCAN+rVV10": [-1.04, 0.16, 10.7, 11.1, 11.3], "optB88-vdW": [-0.74, 0.16, 10.7, 11.1, 11.3], "RPBE": [-0.71, 0.05, 11.9, 12.0, 12.1], "log10_prefactor": 12.5}, {"step": "Al(C2H5)2Cl* → Al(C2H5)2Cl(g)", "rev-vdW-DF2": [1.45, 1.45, 2.3, 4.9, 6.7], "r²SCAN+rVV10": [1.68, 1.68, -0.1, 2.9, 5.0], "optB88-vdW": [1.53, 1.53, 1.5, 4.2, 6.1], "RPBE": [0.39, 0.39, 13.0, 13.1, 13.1], "log10_prefactor": 17.6}, {"step": "C2H5* → C2H4* + H*", "times": "1/2", "rev-vdW-DF2": [0.65, 1.35, -0.5, 1.8, 3.4], "r²SCAN+rVV10": [0.65, 1.48, -1.9, 0.6, 2.4], "optB88-vdW": [0.63, 1.39, -0.9, 1.4, 3.1], "RPBE": [0.85, 1.42, -1.3, 1.2, 2.9], "bonds_at_the_saddle": "C–H 1.70 Å", "log10_prefactor": 13.6}, {"step": "C2H5* + H* → C2H6*", "times": "1/2", "rev-vdW-DF2": [-0.19, 1.37, -1.3, 1.2, 3.0], "r²SCAN+rVV10": [0.06, 1.52, -2.9, -0.1, 1.9], "optB88-vdW": [-0.21, 1.43, -1.9, 0.7, 2.6], "RPBE": [-0.4, 1.42, -1.8, 0.8, 2.6], "bonds_at_the_saddle": "C–H 1.64 Å", "log10_prefactor": 13.2}, {"step": "C2H4* → C2H4(g)", "times": "1/2", "rev-vdW-DF2": [0.51, 0.51, 11.4, 12.2, 12.8], "r²SCAN+rVV10": [0.61, 0.61, 10.3, 11.4, 12.1], "optB88-vdW": [0.55, 0.55, 10.9, 11.8, 12.5], "RPBE": [-0.09, 0.0, 13.0, 13.1, 13.1], "log10_prefactor": 16.7}, {"step": "C2H6* → C2H6(g)", "times": "1/2", "rev-vdW-DF2": [0.2, 0.2, 11.9, 12.1, 12.2], "r²SCAN+rVV10": [0.2, 0.2, 11.9, 12.1, 12.2], "optB88-vdW": [0.26, 0.26, 11.4, 11.7, 11.8], "RPBE": [-0.1, 0.0, 13.0, 13.1, 13.1], "log10_prefactor": 13.9}]}]}, "competing_reactions": {"fastest_steps_of_each_reactant_and_ligand": {"CuCl*": [{"step": "CuCl* → Cu* + Cl*", "rev-vdW-DF2": [-0.16, 0.07, 11.7, 11.8, 11.9], "r²SCAN+rVV10": [-0.19, 0.06, 11.8, 11.9, 12.0], "optB88-vdW": [-0.17, 0.05, 11.8, 11.9, 12.0], "RPBE": [-0.19, 0.07, 11.7, 11.8, 11.9], "bonds_at_the_saddle": "Cu–Cl 2.84 Å", "log10_prefactor": 12.4}, {"step": "Al(C2H5)2* + CuCl* → Al(C2H5)2Cl* + Cu*", "note": "Its top is the highest of several saddles.", "rev-vdW-DF2": [-0.32, 0.0, 11.8, 11.8, 11.8], "r²SCAN+rVV10": [-0.33, 0.01, 11.6, 11.6, 11.6], "optB88-vdW": [-0.35, 0.0, 11.9, 11.9, 11.8], "RPBE": [-0.25, 0.08, 10.9, 11.1, 11.2], "bonds_at_the_saddle": "Cu–Cl 2.96 Å, Al–Cl 2.56 Å", "log10_prefactor": 11.8}, {"step": "CuCl* + Al* → AlCl* + Cu*", "rev-vdW-DF2": [-0.14, 0.4, 8.3, 9.0, 9.6], "r²SCAN+rVV10": [-0.05, 0.62, 5.9, 7.1, 7.9], "optB88-vdW": [-0.18, 0.34, 8.9, 9.6, 10.0], "RPBE": [-0.36, 0.4, 8.3, 9.0, 9.5], "bonds_at_the_saddle": "Cu–Cl 3.17 Å, Cl–Al 3.15 Å", "log10_prefactor": 12.5}, {"step": "CuCl* → CuCl(g)", "rev-vdW-DF2": [3.48, 3.48, -20.5, -14.2, -9.8], "r²SCAN+rVV10": [4.01, 4.01, -26.1, -18.8, -13.7], "optB88-vdW": [3.44, 3.44, -20.1, -13.8, -9.5], "RPBE": [2.79, 2.79, -13.2, -8.1, -4.6], "log10_prefactor": 16.4}], "Al(C2H5)3*": [{"step": "Al(C2H5)3* → Al(C2H5)2* + C2H5*", "note": "Its lowest proposed path had no saddle. Any further barrier is the height of a pose on that path over the lowest one.", "rev-vdW-DF2": [-0.3, 0.06, 11.2, 11.3, 11.4], "r²SCAN+rVV10": [-0.35, 0.06, 11.2, 11.4, 11.4], "optB88-vdW": [-0.31, 0.08, 11.0, 11.2, 11.3], "RPBE": [-0.51, 0.05, 11.3, 11.4, 11.5], "log10_prefactor": 11.9}, {"step": "Al(C2H5)3* → Al(C2H5)3(g)", "rev-vdW-DF2": [1.17, 1.17, 6.1, 8.1, 9.5], "r²SCAN+rVV10": [1.39, 1.39, 3.8, 6.2, 7.9], "optB88-vdW": [1.23, 1.23, 5.5, 7.6, 9.0], "RPBE": [-0.08, 0.0, 13.0, 13.1, 13.1], "log10_prefactor": 18.4}, {"step": "Al(C2H5)3* + CuCl* → Al(C2H5)3Cl* + Cu*", "note": "Its top isn't a converged saddle, but is held where a learned potential's was.", "rev-vdW-DF2": [0.18, 0.97, 1.4, 3.2, 4.5], "r²SCAN+rVV10": [0.36, 1.15, -0.6, 1.6, 3.2], "optB88-vdW": [0.09, 0.95, 1.6, 3.4, 4.7], "RPBE": [-0.05, 0.87, 2.4, 4.1, 5.3], "log10_prefactor": 11.7}], "C2H5*": [{"step": "C2H5* → CH3CH* + H*", "rev-vdW-DF2": [0.55, 1.26, 0.5, 2.6, 4.1], "r²SCAN+rVV10": [0.49, 1.24, 0.8, 2.9, 4.3], "optB88-vdW": [0.59, 1.33, -0.3, 2.0, 3.6], "RPBE": [0.7, 1.42, -1.2, 1.3, 2.9], "bonds_at_the_saddle": "C–H 1.91 Å", "log10_prefactor": 13.7}, {"step": "C2H5* → C2H4* + H*", "values": "as above"}, {"step": "C2H5* → CH2* + CH3*", "rev-vdW-DF2": [0.41, 1.98, -7.0, -3.5, -1.0], "r²SCAN+rVV10": [0.29, 2.06, -7.9, -4.2, -1.6], "optB88-vdW": [0.39, 1.99, -7.1, -3.6, -1.1], "RPBE": [0.54, 2.09, -8.2, -4.4, -1.8], "bonds_at_the_saddle": "C–C 2.40 Å", "log10_prefactor": 13.9}]}, "the_precursor_alone": {"about": "One dose and purge of the precursor on the clean face at 400 °C, in rev-vdW-DF2's simulation.", "gases_given_off_less_taken_up_per_nm2": {"AlCl3(g)": 10, "[CuCl]3(g)": -8.3, "[CuCl]4(g)": -3.7, "CuCl(g)": -0.014, "Cl2(g)": 0.0088}, "left_on_each_nm2": {"Cl*": 9.9, "Cu*": 6.5}, "one_of_its_routes": "[CuCl]3(g) → 3 Cu(s) + 3 Cl*", "steps": [{"step": "[CuCl]3(g) → 3 CuCl*", "values": "as above"}, {"step": "CuCl* → Cu* + Cl*, with no saddle by assumption", "times": "3", "values": "as above"}, {"step": "Cu* → Cu(s)", "times": "3", "values": "as above"}]}, "by_thermodynamics": {"about": "Each reactant's most favourable overall reaction by itself or with the film, whatever its rate, among the calculated solids and this network's gases, by rev-vdW-DF2's free energy at 300 °C.", "[CuCl]3": {"reaction": "16/3 CuAl2(s) + [CuCl]4(g) → 4/3 AlCl3(s) + 28/3 CuAl(s)", "electronic energy, and free energy at 200, 300 and 400 °C with each gas at 1 bar, in eV": {"rev-vdW-DF2": [-7.7, -6.22, -5.92, -5.62], "r²SCAN+rVV10": [-8.86, -7.38, -7.09, -6.79], "optB88-vdW": [-8.05, -6.57, -6.28, -5.98], "RPBE": [-5.15, -3.67, -3.38, -3.08]}, "agreement": "The functionals agree on the sign at 300 °C, where they differ by up to 3.71 eV, or 65% of its mean size."}, "Al(C2H5)3": {"reaction": "7 CuAl2(s) + Al(C2H5)3(g) → 2 Al4C3(s) + 7 CuAl(s) + 15/2 H2(g)", "electronic energy, and free energy at 200, 300 and 400 °C with each gas at 1 bar, in eV": {"rev-vdW-DF2": [-0.59, -4.89, -5.46, -6.04], "r²SCAN+rVV10": [-1.11, -5.41, -5.98, -6.56], "optB88-vdW": [-1.54, -5.85, -6.41, -7.0], "RPBE": [1.91, -2.39, -2.96, -3.54]}, "agreement": "The functionals agree on the sign at 300 °C, where they differ by up to 3.45 eV, or 66% of its mean size."}}, "decomposition_in_the_gas": {"method": "Single points in Gaussian bases in our DFT code, on PBE0-D3(BJ) structures, for the single steps that a search with the learned potential OrbMol-v2 found likeliest. Saddles have transition-state theory's rates, and bonds that break without one a ceiling, from rejoining at every collision. The rates are for 10 Pa of the vapour in 100 Pa of N2, and are forward ones alone, so less is lost where the products rejoin. Surfaces, chains and routes of several steps aren't counted, and can be far faster. Against 5 measured rates of silanes' and aluminium alkyls' eliminations at high pressure, the rates were off by a mean factor of 18.1 in ωB97M-V, 19.8 in PBE0-D3(BJ) and 86.0 in r²SCAN-D4. As free-energy barriers, in ωB97M-V, 8 differences between them of over 0.2 eV (0.68 on average) were 29% off, and 100% had the right sign. So ωB97M-V missed our pass mark (tenfold, with differences under 50% off and 85% right in sign). No transition metal's rate was checked, nor the slowing at low pressure. These rates aren't in the simulation.", "[CuCl]3": {"fastest_at_400_°C": "CuCl → Cu + Cl", "doubts": ["These are the rates of the route through single CuCl alone, and neither the vapour's rate nor a ceiling on it: at 300 °C it's mostly oligomers, which may decompose far faster by themselves."], "log10 of the calculated channels' forward rate per second at 200, 300 and 400 °C": {"ωB97M-V": [-45.8, -35.2, -27.9], "PBE0-D3(BJ)": [-34.2, -27.0], "r²SCAN-D4": [-48.6, -37.5, -29.8], "ωB97M(2)": [-47.5, -36.6, -29.0]}, "notes_on_the_results": {"doubts": ["The splitting of Cu2Cl2 or Cu3Cl3 or Cu4Cl4 isn't counted as decomposition. In ωB97M-V, under 0.1% of the formula units in 10 Pa are single CuCl at 100 °C, and under 0.1% at 400 °C. The total lacks their reactions with each other, and the oligomers' own channels."]}}, "Al(C2H5)3": {"fastest_at_400_°C": "Al(C2H5)3 → AlH(C2H5)2 + C2H4", "log10 of the calculated channels' forward rate per second at 200, 300 and 400 °C": {"ωB97M-V": [-1.5, 1.0, 2.8], "PBE0-D3(BJ)": [-0.8, 1.6, 3.3], "r²SCAN-D4": [0.5, 2.6, 4.2], "ωB97M(2)": [-2.0, 0.6, 2.4], "CCSD(T)": [-1.8, 0.8, 2.6]}}}}, "simulated_growth": {"about": "Simulated every 25 °C. Growth is the metal's atoms a nm² in the last cycle, and counts from 0.15. It's unlimited, as in chemical vapour deposition, if it's over 30 or if a dose of the precursor by itself still deposits over a quarter as much after 200 to 1,900 s of it, on the shared steps, which lack any traps or routes that this cycle's add. That deposit may then still be changing, by tenfold or more. What one reactant deposits otherwise is named at about that share, and etching is a net loss of the metal. Such rates assume an endless supply of gas. Self-limited growth needn't be saturated, since the cycle may clear the residues that stop a reactant by itself. A window is where growth is self-limited, the metal's share of the deposit is within 9 at.% of the film's, the precursor doesn't go on depositing with its residues, and no foreign solid is named. One is named only if it's favoured at the end of every dose (in unlimited growth, of the precursor's), among the elements and the incomplete set of compounds, nearly all binary, that were calculated. The face also has to hold over one atom a nm² of each of its foreign elements, even if only in whole ligands, so a solid may be favoured within a window too. Of several, the one that gains most for each of its atoms is named, though another may be more stable. Where the cycles swing, and no solid passes that test in all of them, one that passes it in over half of them is named. Wherever growth passed those tests as self-limited, up to five cycles were also run with the precursor's dose 100 times as long, and likewise with that of any co-reactant with Al or Zn. The precursor's part of a deposit is its metal, and that co-reactant's is all the rest. Unless that part was then under 4.5 atoms a nm², or under 7.5 times the usual growth, whole runs followed with the dose 10 and 100 times as long, and one that swings gives its mean. A rise from one length to the next is steep if each usual dose's length adds over 0.15 atoms a nm², and over a quarter of the usual growth. Growth doesn't count as self-limited where that part passes 45 atoms a nm² (80 for the precursor on a metal, with a co-reactant of Si or B, or with one of Al or Zn where the precursor alone deposits under 0.15) with or after a steep rise, even if it then levels off. Where the hundredfold dose gave under 45, but over 13.5 and over 22.5 times the usual growth, a dose 1,000 times as long was run too, which counts only if its own rise is steep. All those runs start from the clean face, which a longer dose can poison sooner, so a rise can be missed. The amounts are given up to 400 °C, and not for the further runs. All four functionals put every checked deposition from a halide, a carbonyl or RuO4 too far uphill, by about half of its enthalpy's mean size, so a lack of growth, or etching, may be false even where they agree.", "doubt": "For this halide the functionals may err downhill. rev-vdW-DF2's enthalpy of 1/4 [CuCl]4(g) → Cu(s) + 1/2 Cl2(g) at 25 °C is 0.72 eV, 28% under ωB97M-V's 1.00 (which uses the metal's measured sublimation), and optB88-vdW's is near it. So their growth, above all by the precursor alone, may be false or begin too cold. Any metal from the precursor by itself grows at this compound face's rates, though it would soon cover the face, so such growth may be false. In rev-vdW-DF2 CuCl's dose is over 10,000 times its vapour pressure at 50 °C, so it would probably just condense there. The model doesn't let it, so any growth there may be false. At 250 °C in rev-vdW-DF2 the cycles don't settle, but swing, and their mean is given. Such swings need the model's uniform layer, and may not be real. In rev-vdW-DF2 at 200 to 400 °C a dose converts or removes nearly all of the main solid in the one layer within reach, so with a deeper reach it might go on. Near or below the simulated amounts of Cu*, C* and Cl*, DFT's layers rebuild the face or react, so their saturation is unsure, and a real face may go on reacting.", "rev-vdW-DF2": {"outcomes": {"50 to 75 °C": "self-limited growth, off the film's composition, with solid C favoured", "100 to 175 °C": "self-limited growth, off the film's composition", "200 °C": "self-limited growth, off the film's composition; a dose converts or removes nearly all of the main solid within reach, so the amounts may depend on that assumed depth", "225 °C": "growth, off the film's composition; a dose converts or removes nearly all of the main solid within reach, so the amounts may depend on that assumed depth; the co-reactant by itself, from the clean face, goes on depositing its own metal", "250 °C": "unlimited growth, off the film's composition; a dose converts or removes nearly all of the main solid within reach, so the amounts may depend on that assumed depth; the co-reactant by itself, from the clean face, goes on depositing its own metal", "275 °C": "unlimited growth; a dose converts or removes nearly all of the main solid within reach, so the amounts may depend on that assumed depth; the co-reactant by itself, from the clean face, goes on depositing its own metal", "300 to 575 °C": "unlimited growth, off the film's composition; a dose converts or removes nearly all of the main solid within reach, so the amounts may depend on that assumed depth; the co-reactant by itself, from the clean face, goes on depositing its own metal", "600 to 650 °C": "unlimited growth, off the film's composition, with solid C favoured; a dose converts or removes nearly all of the main solid within reach, so the amounts may depend on that assumed depth; the co-reactant by itself, from the clean face, goes on depositing its own metal"}, "°C": [100, 150, 200, 250, 300, 350, 400], "Cu in a cycle": [10, 11, 19, 52, 86, 92, 92], "Al in a cycle": [0, 0.04, 4.9, 54, 490, 3200, 15000], "Cu from the precursor alone": [0, 0, 0, 0, 0, 0, 0.018], "atoms from Al(C2H5)3 alone, in one dose after a long exposure of the clean face": [0, 0.14, 3.7, 53, 480, 3200, 15000], "atoms a nm² in a cycle with longer doses of Al(C2H5)3": {"200 °C": {"times as long": [1, 10, 100], "Cu": [19, 36, 86], "Al": [4.9, 34, 330]}}, "where_the_layer_swings_from_cycle_to_cycle_so_that_the_last_ones'_mean_is_given": "250 °C"}, "r²SCAN+rVV10": {"outcomes": {"50 to 125 °C": "self-limited growth, off the film's composition, with solid C favoured", "150 to 175 °C": "self-limited growth, off the film's composition", "200 °C": "self-limited growth, off the film's composition, with solid C favoured", "225 to 250 °C": "self-limited growth, off the film's composition, with solid C favoured; a dose converts or removes nearly all of the main solid within reach, so the amounts may depend on that assumed depth", "275 °C": "unlimited growth, off the film's composition, with solid C favoured; a dose converts or removes nearly all of the main solid within reach, so the amounts may depend on that assumed depth", "300 °C": "unlimited growth, off the film's composition, with solid C favoured; a dose converts or removes nearly all of the main solid within reach, so the amounts may depend on that assumed depth; the co-reactant by itself, from the clean face, goes on depositing its own metal", "325 °C": "unlimited growth, with solid C favoured; a dose converts or removes nearly all of the main solid within reach, so the amounts may depend on that assumed depth; the co-reactant by itself, from the clean face, goes on depositing its own metal", "350 to 650 °C": "unlimited growth, off the film's composition, with solid C favoured; a dose converts or removes nearly all of the main solid within reach, so the amounts may depend on that assumed depth; the co-reactant by itself, from the clean face, goes on depositing its own metal"}, "°C": [100, 150, 200, 250, 300, 350, 400], "Cu in a cycle": [8.0, 9.8, 10, 26, 66, 81, 88], "Al in a cycle": [0, 0, 0.67, 13, 69, 320, 1900], "Cu from the precursor alone": [0, 0, 0, 0, 0, 0, 0], "atoms from Al(C2H5)3 alone, in one dose after a long exposure of the clean face": [0, 0, 0.042, 2.0, 28, 280, 1900], "atoms a nm² in a cycle with longer doses of Al(C2H5)3": {"250 °C": {"times as long": [1, 10, 100], "Cu": [26, 54, 80], "Al": [13, 55, 240]}}, "still_changing_in_the_last_cycle": "50 °C"}, "optB88-vdW": {"outcomes": {"50 to 100 °C": "self-limited growth, off the film's composition, with solid C favoured", "125 to 200 °C": "self-limited growth, off the film's composition", "225 °C": "growth, off the film's composition; a dose converts or removes nearly all of the main solid within reach, so the amounts may depend on that assumed depth; the co-reactant by itself, from the clean face, goes on depositing its own metal", "250 to 475 °C": "unlimited growth, off the film's composition; a dose converts or removes nearly all of the main solid within reach, so the amounts may depend on that assumed depth; the co-reactant by itself, from the clean face, goes on depositing its own metal", "500 to 650 °C": "unlimited growth, off the film's composition, with solid C favoured; a dose converts or removes nearly all of the main solid within reach, so the amounts may depend on that assumed depth; the co-reactant by itself, from the clean face, goes on depositing its own metal"}, "°C": [100, 150, 200, 250, 300, 350, 400], "Cu in a cycle": [9.9, 10, 13, 33, 82, 91, 92], "Al in a cycle": [0, 0, 1.1, 27, 260, 1600, 7200], "Cu from the precursor alone": [0, 0, 0, 0, 0, 0, 0.0052], "atoms from Al(C2H5)3 alone, in one dose after a long exposure of the clean face": [0, 0.053, 1.6, 26, 250, 1600, 7200], "atoms a nm² in a cycle with longer doses of Al(C2H5)3": {"200 °C": {"times as long": [1, 10, 100], "Cu": [13, 26, 75], "Al": [1.1, 14, 140]}}}, "RPBE": {"outcomes": {"50 to 250 °C": "self-limited growth, off the film's composition", "275 to 300 °C": "growth, off the film's composition; the deposit rises steeply with a longer dose of Al(C2H5)3, to several layers", "325 to 350 °C": "growth, off the film's composition; the co-reactant by itself, from the clean face, goes on depositing its own metal", "375 to 650 °C": "growth, off the film's composition; a dose converts or removes nearly all of the main solid within reach, so the amounts may depend on that assumed depth; the co-reactant by itself, from the clean face, goes on depositing its own metal"}, "°C": [100, 150, 200, 250, 300, 350, 400], "Cu in a cycle": [0.43, 0.81, 2.0, 3.4, 5.3, 9.2, 13], "Al in a cycle": [0, 0, 0, 0, 0.05, 1.0, 2.9], "Cu from the precursor alone": [0, 0, 0, 0, 0, 0, 0], "atoms from Al(C2H5)3 alone, in one dose after a long exposure of the clean face": [0, 0, 0, 0.1, 0.85, 3.6, 8.0], "atoms a nm² in a cycle with longer doses of Al(C2H5)3": {"150 °C": {"times as long": [1, 10, 100], "Cu": [0.81, 8.0, 19], "Al": [0, 0.37, 7.6]}, "250 °C": {"times as long": [1, 10, 100], "Cu": [3.4, 21, 38], "Al": [0, 10, 38]}, "275 °C": {"times as long": [1, 10, 100], "Cu": [4.2, 24, 57], "Al": [0, 14, 70]}, "300 °C": {"times as long": [1, 10, 100], "Cu": [5.3, 28, 68], "Al": [0.05, 23, 130]}}}, "rev-vdW-DF2, if every adsorbate crowds every other": {"50 °C": "no growth of CuAl2, with solid AlCl3 favoured", "75 to 225 °C": "no growth of CuAl2", "250 to 450 °C": "no growth of CuAl2; the co-reactant by itself, from the clean face, goes on depositing its own metal", "475 to 525 °C": "unlimited growth, off the film's composition; the co-reactant by itself, from the clean face, goes on depositing its own metal", "550 to 650 °C": "unlimited growth, off the film's composition; a dose converts or removes nearly all of the main solid within reach, so the amounts may depend on that assumed depth; the co-reactant by itself, from the clean face, goes on depositing its own metal"}, "rev-vdW-DF2, if a metal atom can join or leave the film with one halogen, as at a kink": {"50 to 75 °C": "self-limited growth, off the film's composition, with solid C favoured", "100 to 175 °C": "self-limited growth, off the film's composition", "200 °C": "self-limited growth, off the film's composition; a dose converts or removes nearly all of the main solid within reach, so the amounts may depend on that assumed depth", "225 °C": "growth, off the film's composition; a dose converts or removes nearly all of the main solid within reach, so the amounts may depend on that assumed depth; the co-reactant by itself, from the clean face, goes on depositing its own metal", "250 °C": "unlimited growth, off the film's composition; a dose converts or removes nearly all of the main solid within reach, so the amounts may depend on that assumed depth; the co-reactant by itself, from the clean face, goes on depositing its own metal", "275 °C": "unlimited growth; a dose converts or removes nearly all of the main solid within reach, so the amounts may depend on that assumed depth; the co-reactant by itself, from the clean face, goes on depositing its own metal", "300 to 575 °C": "unlimited growth, off the film's composition; a dose converts or removes nearly all of the main solid within reach, so the amounts may depend on that assumed depth; the co-reactant by itself, from the clean face, goes on depositing its own metal", "600 to 650 °C": "unlimited growth, off the film's composition, with solid C favoured; a dose converts or removes nearly all of the main solid within reach, so the amounts may depend on that assumed depth; the co-reactant by itself, from the clean face, goes on depositing its own metal"}}, "one_simulated_cycle": {"about": "Cycle 14 of rev-vdW-DF2's simulation at 125 °C, on each nm². Only the largest amounts are given.", "doses": [{"dose": "[CuCl]3", "gases_given_off_less_taken_up": {"C2H4(g)": 3.0, "[CuCl]3(g)": -2.8, "C2H6(g)": 2.2, "[CuCl]4(g)": -0.46, "H2(g)": 0.31, "HCl(g)": 0.15, "C2H2(g)": 0.015}, "left_after_its_purge": {"Cl*": 9.9, "Cu*": 6.5, "H*": 0.99}, "change_in_solids": {"Cu(s)": 10}}, {"dose": "Al(C2H5)3", "gases_given_off_less_taken_up": {"Al(C2H5)3(g)": -9.9, "Al(C2H5)2Cl(g)": 9.9, "C2H4(g)": 3.0, "C2H6(g)": 1.7, "H2(g)": 0.67}, "left_after_its_purge": {"Cu*": 6.5, "C2H5*": 5.2, "H*": 0.99}, "change_in_solids": {}}]}, "simulated_window_up_to_400_°C": {"rev-vdW-DF2": "none", "r²SCAN+rVV10": "none", "optB88-vdW": "none", "RPBE": "none", "agreement": "No functional has one.", "rev-vdW-DF2, if every adsorbate crowds every other": "none", "rev-vdW-DF2, if a metal atom can join or leave the film with one halogen, as at a kink": "none", "self-limited growth, without the window's other conditions": {"rev-vdW-DF2": "50 to 200 °C", "r²SCAN+rVV10": "50 to 250 °C", "optB88-vdW": "50 to 200 °C", "RPBE": "50 to 250 °C"}}}